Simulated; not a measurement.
{"formula": "PrAuIn", "space_group": "P-62m", "property": "electron–phonon coupling and superconductivity", "method": {"name": "Harmonic phonons and their coupling to the electrons by linear response in r²SCAN, without spin–orbit coupling, and then the isotropic Eliashberg equations, with an assumed μ* of 0.13, the conventional value (arXiv:cond-mat/9604124), which we take at the phonons' root mean square energy", "program": "our DFT code", "known_error": "In our tests on 39 superconductors it gave 0.3 to 5.5 times the measured transition temperature, and typically 1.3 times, on 20 its λ was typically 1.5 times the value inferred from experiment, and a few metals that hardly superconduct, or don't, got transitions of up to 12 K, but no crystal in those tests has 4f moments."}, "notes": ["The mesh of phonons stands for a supercell 13 Å wide. The electrons' smearing of 0.4 eV, with which the phonons were calculated, can hide a weak charge-density wave. For the sums over the Fermi surface, the phonons and their coupling were interpolated onto a much denser mesh.", "The anisotropic transition temperature is from equations that let the gap vary over the Fermi surface, and follow the density of states away from the Fermi level.", "With an eighth of the points on the mesh for the Fermi surface, λ comes out within 1%. The full mesh's density of states is within 3% of the converged one. The phonons' own mesh wasn't refined. At q = (0, 0, 0.5) and q = (0.5, 0, 0.5) in the reciprocal axes of the cell that is given, where a distortion would double the primitive cell, the phonons are merely interpolated, so an instability there could be missed.", "The 4f moments of Pr, which would break the pairs and could remove any transition, are left out. Spin–orbit coupling is left out, which may matter with Au.", "A transition temperature of zero means that none was found down to 0.1 K.", "The remaining notes are on the crystal's structure and ground state.", "Pr is calculated as trivalent, with its 4f electrons held in the core, so their moment and levels are left out. Its PAW file is pslibrary's, regenerated with an added f projector that was set by agreement with VASP.", "The ground state's values with spin–orbit coupling are our DFT code's without it, plus the changes that VASP finds in r²SCAN, since our DFT code can't add it with our PAW files that hold 4f electrons in the core."], "caution": "The crystal's structure or ground state is in some doubt; see the notes after the results.", "values": {"electron_phonon_coupling_lambda": 0.36, "lambda_by_the_element_that_moves": {"Pr": 0.11, "Au": 0.15, "In": 0.1}, "three_lowest_branches_share_of_lambda_percent": 32, "most_strongly_coupled_share_of_the_zone_that_gives_half_of_lambda_percent": 37, "superconducting_temperature_without_4f_moments_K": 0.0, "superconducting_temperature_at_other_mu_star_without_4f_moments_K": {"0.10": 0.19, "0.16": 0}, "superconducting_temperature_anisotropic_without_4f_moments_K": 0.13, "sommerfeld_coefficient_with_phonon_enhancement_mJ_per_K2_per_mol_of_formula_units": 4.7, "states_of_both_spins_at_fermi_level_per_eV_per_atom": 0.49, "plasma_energy_eV": 3.1, "root_mean_square_fermi_speed_1e6_m_per_s": 0.43, "coupling_weighted_logarithmic_mean_phonon_energy_meV": 8.3, "coupling_weighted_root_mean_square_phonon_energy_meV": 10, "lambda_times_mean_square_phonon_energy_meV2": 37, "phonon_energy_below_which_half_of_lambda_lies_meV": 8.9, "highest_phonon_energy_meV": 19}, "structure": {"cell": {"a": 7.801, "c": 4.226}, "sites": [["Pr", "3f", 0.411, 0, 0], ["Au", "1a", 0, 0, 0], ["Au", "2d", "1/3", "2/3", 0.5], ["In", "3g", 0.7503, 0, 0.5]], "relaxed_in": "r²SCAN", "starting_structure": "a measured one from the Crystallography Open Database"}, "ground_state": {"method": "r²SCAN", "program": "our DFT code", "energy_above_hull_meV_per_atom": 0, "magnetic_order_without_4f_moments": "none"}, "notes_on_the_results": {"notes": ["The remaining notes are on the crystal's structure and ground state.", "Learned potentials relaxed some other structures of this formula and put them higher, and DFT didn't calculate them, so one may still be lower."]}, "run_times": {"this_property": ["Our DFT code, r²SCAN single point, 2 runs (9 atoms): 19 s (54 k-points) and 38 s (588 k-points) on 4 vCPUs (Intel Xeon).", "Our DFT code, r²SCAN relaxation (9 atoms, 225 k-points, 5 steps): 46 s on 4 vCPUs (Intel Xeon).", "Our DFT code, r²SCAN DFPT electron–phonon coupling with its ground state, Boltzmann resistivity and Eliashberg equations (9 atoms, 324 k-points, 12-point q-mesh, 6,144-point fine k- and q-mesh): 14 min on 60 vCPUs (Intel Xeon).", "Together these used 14 vCPU-hours."]}}